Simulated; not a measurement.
{"formula": "Gd2Zn6Ge3", "space_group": "P-62m", "property": "magnetic moments under pressure", "method": {"name": "r²SCAN, from cells of slightly less and more volume with the shape and atoms relaxed, at 0 K", "program": "dft", "known_error": "In our tests of r²SCAN on three strongly magnetic metals, the net moment's fall with pressure was within 12% of the measured one in two of them, but three times too small in YFe₂, and in 29 crystals whose d ln m/d ln V was 1 or more, another meta-GGA found no magnetic order in half, and typically differed by a factor of two in the rest."}, "notes": ["The remaining notes are on the crystal's structure and ground state.", "r²SCAN can choose the wrong magnetic order in a metal."], "structure": {"cell": {"a": 7.545, "c": 4.013}, "sites": [["Gd", "2c", "1/3", "2/3", 0], ["Zn", "3f", 0.1898, 0, 0], ["Zn", "3g", 0.7134, 0, 0.5], ["Ge", "3g", 0.3853, 0, 0.5]], "relaxed_in": "r²SCAN", "starting_structure": "a measured one from the Crystallography Open Database"}, "values": {"log_moment_slope_with_log_volume": 0.04, "hydrostatic_bulk_modulus_GPa": 87.3}, "ground_state": {"method": "r²SCAN", "program": "dft", "energy_above_hull_meV_per_atom": 0, "magnetic_order": "antiferromagnetic"}, "notes_on_the_results": {"notes": ["With 2% less and more volume (steps of 0.02 in ln V), and the shape and atoms relaxed, in the same magnetic order, the pressure changes by +1.83 and −1.67 GPa, which is a bulk modulus of 87.3 GPa. Each 1% of volume changes a by 0.32% and c by 0.35%.", "The integral of the spin density's size, which is 1.34 μB per atom, changes by −0.07% when squeezed and by +0.08% when stretched, so d ln m/d ln V is 0.04."]}, "run_times": {"this_property": ["r²SCAN relaxation in a fixed cell, 5 runs (22 atoms, 294 k-points, spin-polarised): from 39 s (1 step) to 82 s (3 steps) on 16 vCPUs (AMD EPYC), summing to 5.0 min."]}}